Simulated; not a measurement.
{"formula": "Tl2Te3", "space_group": "C2/c", "property": "infrared spectrum", "method": {"name": "r²SCAN+rVV10, from the harmonic vibrations at Γ and the Born charges, with the response to a field in r²SCAN", "program": "dft", "known_error": "In our tests of r²SCAN on 200 measured infrared and Raman lines of 41 crystals, half of the frequencies were within 1.6% and nine in ten within 7%, soft ones worst, but no intensity was compared with a measurement."}, "notes": ["By symmetry, the optical modes are 7Ag + 8Bg, seen in Raman spectra alone; and 6Au + 6Bu, seen in infrared spectra alone.", "Only a few kinds of bond are examined in naming a mode's motion, so it may also stretch others.", "The lines are at their harmonic, transverse frequencies. Stability away from Γ wasn't calculated. Intensities are areas, averaged over directions and for a mole of the formula as it's written. A relative one has the largest as 100, and is null where symmetry forbids the line. Brackets give the direction of the field that is absorbed. Only the main shares of the kinetic energy are given.", "The values leave out spin–orbit coupling.", "The remaining notes are on the crystal's structure and ground state.", "Without spin–orbit coupling, a narrow gap in r²SCAN+rVV10 of a compound of Sb, Te, Hg or Tl can be too wide as well as too narrow.", "With spin–orbit coupling a gap in r²SCAN+rVV10 is usually too narrow, so it needn't be nearer the real one than the gap without."], "caution": "Some of these results are doubtful; see the notes after them.", "structure": {"cell": {"a": 13.274, "b": 6.563, "c": 7.997, "beta": 106.7}, "sites": [["Tl", "8f", 0.107, 0.1559, 0.4493], ["Te", "4e", 0, 0.6389, 0.25], ["Te", "8f", 0.1822, 0.3557, 0.0786]], "relaxed_in": "r²SCAN+rVV10", "starting_structure": "a calculated one from the Materials Project"}, "values": {"infrared_active_lines": 12, "strongest_line_cm-1": 80, "its_intensity_km_per_mol": 279, "total_intensity_km_per_mol": 1020, "highest_polar_longitudinal_frequency_cm-1": 122, "lines": [{"frequency_cm-1": 21, "symmetry": "Bu (⊥ b)", "relative_intensity": 24, "raman_active": false, "kinetic_energy": "Tl 61%, Te 39%"}, {"frequency_cm-1": 25, "symmetry": "Bg", "relative_intensity": null, "raman_active": true, "kinetic_energy": "Tl 97%"}, {"frequency_cm-1": 26, "symmetry": "Bu (⊥ b)", "relative_intensity": 29, "raman_active": false, "kinetic_energy": "Tl 69%, Te 31%"}, {"frequency_cm-1": 28, "symmetry": "Au (∥ b)", "relative_intensity": 2, "raman_active": false, "kinetic_energy": "Tl 90%"}, {"frequency_cm-1": 32, "symmetry": "Bg", "relative_intensity": null, "raman_active": true, "kinetic_energy": "Tl 91%"}, {"frequency_cm-1": 32, "symmetry": "Ag", "relative_intensity": null, "raman_active": true, "kinetic_energy": "Tl 95%"}, {"frequency_cm-1": 34, "symmetry": "Au (∥ b)", "relative_intensity": 0, "raman_active": false, "kinetic_energy": "Tl 53%, Te 47%"}, {"frequency_cm-1": 35, "symmetry": "Bu (⊥ b)", "relative_intensity": 18, "raman_active": false, "kinetic_energy": "Te 61%, Tl 39%"}, {"frequency_cm-1": 39, "symmetry": "Bg", "relative_intensity": null, "raman_active": true, "kinetic_energy": "Tl 91%"}, {"frequency_cm-1": 40, "symmetry": "Ag", "relative_intensity": null, "raman_active": true, "kinetic_energy": "Tl 92%"}, {"frequency_cm-1": 46, "symmetry": "Ag", "relative_intensity": null, "raman_active": true, "kinetic_energy": "Tl 89%"}, {"frequency_cm-1": 53, "symmetry": "Au (∥ b)", "relative_intensity": 9, "raman_active": false, "kinetic_energy": "Tl 67%, Te 33%"}, {"frequency_cm-1": 60, "symmetry": "Au (∥ b)", "relative_intensity": 87, "raman_active": false, "kinetic_energy": "Te 64%, Tl 36%"}, {"frequency_cm-1": 62, "symmetry": "Bg", "relative_intensity": null, "raman_active": true, "kinetic_energy": "Te 99%"}, {"frequency_cm-1": 68, "symmetry": "Bu (⊥ b)", "relative_intensity": 22, "raman_active": false, "kinetic_energy": "Te 80%, Tl 20%"}, {"frequency_cm-1": 74, "symmetry": "Ag", "relative_intensity": null, "raman_active": true, "kinetic_energy": "Te 83%, Tl 17%"}, {"frequency_cm-1": 75, "symmetry": "Au (∥ b)", "relative_intensity": 1, "raman_active": false, "kinetic_energy": "Te 98%"}, {"frequency_cm-1": 80, "symmetry": "Bu (⊥ b)", "relative_intensity": 100, "raman_active": false, "kinetic_energy": "Te 95%", "motion": "stretches Te–Te"}, {"frequency_cm-1": 80, "symmetry": "Bg", "relative_intensity": null, "raman_active": true, "kinetic_energy": "Te 86%"}, {"frequency_cm-1": 83, "symmetry": "Ag", "relative_intensity": null, "raman_active": true, "kinetic_energy": "Te 95%"}, {"frequency_cm-1": 89, "symmetry": "Bg", "relative_intensity": null, "raman_active": true, "kinetic_energy": "Te 97%", "motion": "stretches Te–Te"}, {"frequency_cm-1": 99, "symmetry": "Bu (⊥ b)", "relative_intensity": 71, "raman_active": false, "kinetic_energy": "Te 98%", "motion": "stretches Te–Te"}, {"frequency_cm-1": 102, "symmetry": "Bg", "relative_intensity": null, "raman_active": true, "kinetic_energy": "Te 98%", "motion": "stretches Te–Te"}, {"frequency_cm-1": 107, "symmetry": "Au (∥ b)", "relative_intensity": 0, "raman_active": false, "kinetic_energy": "Te 100%"}, {"frequency_cm-1": 116, "symmetry": "Ag", "relative_intensity": null, "raman_active": true, "kinetic_energy": "Te 100%"}, {"frequency_cm-1": 146, "symmetry": "Ag", "relative_intensity": null, "raman_active": true, "kinetic_energy": "Te 99%", "motion": "stretches Te–Te"}, {"frequency_cm-1": 147, "symmetry": "Bg", "relative_intensity": null, "raman_active": true, "kinetic_energy": "Te 100%", "motion": "stretches Te–Te"}]}, "ground_state": {"method": "r²SCAN+rVV10", "program": "dft", "energy_above_hull_meV_per_atom": 0, "magnetic_order": "none"}, "notes_on_the_results": {"notes": ["The second strongest line, at 60 cm⁻¹, is 87% as strong as the strongest, so a small error could make them change places.", "The Born charges, as means over directions and each element's atoms, are 2.63 for Tl and −1.75 for Te. A line's dipole needn't follow from the mean Born charges, since their principal values run from 1.74 to 3.81 for Tl and from −5.04 to 4.46 for Te.", "The remaining notes are on the crystal's structure and ground state.", "Only estimates put some other structures of this formula higher, so one may still be lower. They rest partly on a stored DFT result in the DFT code's r²SCAN, shifted by a fit to the scale of the DFT code's r²SCAN+rVV10, and partly on a structure that a learned potential relaxed, and DFT didn't."]}, "run_times": {"this_property": ["r²SCAN+rVV10 finite-difference Γ-point phonons with their ground state, 2 runs (10 atoms): 83 s (72 k-points) and 4.0 min (300 k-points) on 16 vCPUs (AMD EPYC).", "r²SCAN DFPT permittivity and Born charges with their ground state (10 atoms, 72 k-points, 6×6×6 k-mesh for the density and further k-points of its own for the field's response): 2.2 min on 16 vCPUs (AMD EPYC).", "Together these used 2.0 vCPU-hours."]}}